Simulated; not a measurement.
{"material": "amorphous SiO₂/largely crystalline HfO₂ with an oxide layer of 75% Ac and 25% Pb", "family": "dipole layers between amorphous silica and largely crystalline hafnia", "design": {"dopant": "Pb", "codopant": "Ac", "share": 75}, "added_cations_1e14_per_cm2": {"Ac": 5.44, "Pb": 1.81}, "method": "Learned potentials made this structure. NEP89 quenched the two films, and PET-MAD relaxed them, and then, with every mass set to 25 u, melted the middle of the stack at 5000 K, held it at 3200 K for 4.5 ps, cooled it to 1400 K in 9 ps and then to 100 K, and relaxed it. r²SCAN at 500 eV (PAW, Γ point, dipole correction) then relaxed it for up to 12 steps, towards 0.12 eV/Å. Atoms tagged 0 stayed where the potentials put them, and those tagged 2 moved as one body. The undoped stacks' and crystalline oxides' values were calculated beforehand in the DFT code, with the same PAW files. A threshold shift is the vacuum step of a blank, which is the same stack with a layer of HfO₂, less this stack's.", "check_against_measurements": "This method missed its check: for six elements, differences between mean shifts were 0.32 V off, where 0.25 was allowed and predicting no change gives 0.44. That supports a large change's direction, and not its size. The other quantities are unchecked. No measured shift was compared for Ac. No measured shift was compared for Pb.", "limits": "There is no silicon channel, gate metal or fixed charge, and the layer was put at the interface by hand. The potentials have no explicit long-range electrostatics. PET-MAD's energies favour large dipoles more than r²SCAN's do, so it probably exaggerates differences between layers. The slab's free faces can set its gap. The melt's height is fixed by an assumed volume for each oxide, which the added thickness mostly repeats.", "note": "This is one small glass. Its step scatters from glass to glass by 0.6 to 1.2 V, depending on the layer, so only the mean of many is a prediction. A state's shares are as the DFT code divides it among the atoms, and another division would give other shares.", "zero_of_the_shifts": "The blank only adds HfO₂ to HfO₂, which should shift nothing, yet its vacuum step lies 0.26 ± 0.05 V from that of the stack with no layer, for an unknown cause. So the zero of these shifts is unsure by about that much, and those from the blank were mostly more negative than the measured ones.", "threshold_shift_of_all_cells_V": {"mean": -0.815, "standard_error": 0.072, "cells": 127, "mean_from_the_stack_with_no_layer": -0.549}, "r2SCAN": {"vacuum_step_hafnia_less_silica_eV": -1.988, "slab_gap_eV": 3.777, "highest_filled_state_shares": {"O": 0.94, "Si": 0.02, "Hf": 0.01, "Ac": 0.03, "Pb": 0.0}, "lowest_empty_state_shares": {"O": 0.46, "Si": 0.01, "Hf": 0.09, "Ac": 0.17, "Pb": 0.26}, "threshold_shift_V": 0.082, "largest_force_left_eV_per_angstrom": 0.115, "dopants": {"Ac": {"effective_coordination_number": 5.66, "oxygen_bond_angstrom": 2.513, "share_of_its_oxygens_on_Si": 0.46, "share_of_its_oxygens_on_Hf": 0.61}, "Pb": {"effective_coordination_number": 3.68, "oxygen_bond_angstrom": 2.348, "share_of_its_oxygens_on_Si": 0.38, "share_of_its_oxygens_on_Hf": 0.62}}, "Si_O_Si_bridges": 42, "oxygens_on_one_Si": 12, "O_O_bonds": 0}, "structure_from_the_learned_potentials": {"cell_angstrom": [10.5, 10.5, 30.0], "elements": "O O O O O Si O Si O O O O Si O Si O Si O Si O O O O Si O Si Si Si O Si O O O Si O Si Si O Si Si O O Si O O Si O Si O O O O O O O Si Si O O O O Si O O O O O O Si O O Si O Hf O O O O Hf Hf O O Hf O O Hf O O Hf O Hf O O O O O Hf O Hf O O O O O O O Hf O O O Hf Hf Hf O O Hf O Hf Hf O O O Hf Hf Hf O O O O O O Hf Hf Hf O O Hf O O O O O O Hf Ac Ac O O Pb O O O Ac Ac O O Pb O Ac O Ac O O", "tags": "0001011101010110011000000001011011100000001011011100110001011111101111011222212112112211212122221211222212212112211212122211112221121112111112121111111111111111111", "positions_angstrom": [[1.98, 3.914, 7.999], [7.871, 2.614, 8.117], [5.545, 5.747, 6.621], [4.749, 7.883, 10.343], [4.013, 0.08, 6.041], [1.999, 2.182, 11.898], [3.68, 5.171, 10.298], [2.232, 5.263, 10.943], [9.98, 6.447, 5.239], [9.295, 2.704, 14.578], [4.756, 4.007, 8.389], [5.915, 1.876, 13.513], [0.583, 4.335, 8.729], [7.039, 9.116, 10.213], [3.418, 8.166, 11.229], [0.914, 9.46, 8.979], [7.845, 2.907, 6.502], [2.044, 3.845, 11.785], [2.034, 0.022, 9.582], [8.814, 4.104, 5.981], [8.344, 1.584, 5.667], [6.611, 7.559, 8.298], [1.002, 4.284, 5.586], [5.262, 9.753, 6.657], [1.362, 9.98, 6.465], [8.335, 0.04, 6.189], [10.143, 5.045, 6.08], [8.455, 3.684, 15.554], [5.351, 8.254, 6.034], [6.992, 5.757, 13.782], [0.871, 1.728, 12.951], [2.798, 0.661, 8.293], [8.468, 6.446, 10.991], [6.19, 1.558, 15.136], [3.464, 1.751, 12.506], [9.176, 7.733, 5.878], [5.084, 4.227, 6.819], [10.095, 8.07, 7.174], [2.203, 3.553, 6.411], [0.196, 9.522, 7.53], [6.27, 3.27, 6.251], [4.989, 9.603, 8.244], [4.744, 2.741, 12.685], [9.394, 0.018, 7.444], [8.776, 1.291, 10.395], [4.988, 4.321, 9.951], [2.123, 1.965, 6.106], [3.993, 5.28, 14.6], [7.059, 0.22, 15.414], [6.296, 5.246, 10.054], [6.756, 10.362, 6.528], [8.835, 9.25, 5.26], [3.614, 8.594, 12.787], [6.983, 2.88, 15.749], [10.26, 2.956, 8.902], [2.582, 0.539, 6.693], [6.294, 7.138, 6.751], [2.78, 9.487, 10.565], [7.734, 7.048, 6.07], [5.469, 6.076, 14.351], [8.43, 3.815, 10.486], [7.617, 5.101, 10.974], [7.062, 4.775, 12.503], [2.32, 6.876, 11.423], [1.699, 1.331, 10.528], [10.331, 5.324, 7.682], [5.133, 3.169, 11.142], [0.918, 5.236, 10.021], [8.787, 2.576, 9.467], [4.284, 3.952, 13.661], [3.7, 4.014, 6.003], [5.838, 8.6, 9.284], [6.962, 10.303, 19.11], [1.846, 7.435, 23.233], [5.344, 0.752, 24.761], [0.096, 1.065, 22.934], [5.343, 3.559, 24.698], [1.852, 7.602, 21.081], [8.847, 2.185, 23.228], [7.338, 9.462, 17.246], [9.909, 9.037, 12.248], [1.844, 0.752, 24.756], [3.777, 3.681, 20.655], [4.823, 1.454, 15.98], [5.348, 8.812, 24.707], [5.347, 7.436, 23.237], [0.688, 4.964, 19.251], [8.778, 8.249, 16.697], [3.597, 10.101, 24.332], [1.628, 10.145, 20.711], [0.098, 10.103, 24.33], [9.047, 0.25, 17.54], [3.596, 1.066, 22.94], [8.846, 6.0, 24.758], [5.341, 5.998, 24.76], [7.1, 8.844, 22.755], [1.966, 1.169, 19.41], [0.096, 6.318, 22.938], [8.175, 8.315, 11.674], [5.35, 8.009, 21.014], [1.844, 5.999, 24.754], [3.596, 6.319, 22.938], [1.842, 3.559, 24.693], [7.095, 6.32, 22.945], [7.205, 2.577, 18.984], [3.589, 3.589, 22.743], [0.093, 4.848, 24.323], [7.027, 7.731, 18.966], [0.096, 8.839, 22.752], [0.048, 2.063, 19.277], [10.467, 3.652, 20.564], [3.592, 4.849, 24.324], [5.345, 2.185, 23.231], [8.737, 2.39, 21.102], [5.451, 5.12, 21.023], [7.097, 10.102, 24.336], [5.32, 2.525, 21.061], [1.845, 2.184, 23.225], [8.624, 1.197, 19.289], [1.849, 8.81, 24.702], [8.844, 3.561, 24.697], [0.091, 3.59, 22.74], [0.119, 8.721, 20.625], [5.354, 6.456, 19.522], [0.065, 9.372, 16.928], [3.747, 10.397, 19.348], [7.094, 3.593, 22.745], [7.096, 1.07, 22.947], [8.848, 8.811, 24.71], [3.722, 7.696, 18.914], [3.859, 5.065, 19.087], [7.094, 4.85, 24.329], [7.081, 3.8, 20.606], [3.388, 8.878, 20.601], [8.861, 7.636, 21.064], [8.851, 0.753, 24.758], [7.33, 8.911, 20.591], [1.899, 2.693, 21.058], [8.789, 4.844, 20.42], [1.429, 0.171, 17.755], [9.071, 10.117, 20.529], [3.604, 8.843, 22.751], [1.255, 7.872, 16.173], [8.847, 7.438, 23.238], [1.285, 8.148, 13.763], [8.987, 0.926, 12.659], [0.348, 10.217, 15.066], [5.697, 8.65, 16.508], [0.884, 1.922, 15.222], [9.188, 4.109, 16.896], [3.379, 2.532, 18.958], [7.276, 9.779, 12.776], [5.669, 8.838, 14.104], [2.116, 6.174, 17.773], [0.201, 8.094, 18.72], [7.44, 7.261, 13.377], [3.704, 9.752, 17.202], [6.601, 5.116, 18.669], [8.887, 6.06, 18.301], [7.928, 5.121, 14.925], [5.194, 3.348, 17.553], [2.749, 6.193, 14.212], [3.87, 4.887, 16.175]]}, "structure_after_r2SCAN": {"cell_angstrom": [10.5, 10.5, 30.0], "elements": "O O O O O Si O Si O O O O Si O Si O Si O Si O O O O Si O Si Si Si O Si O O O Si O Si Si O Si Si O O Si O O Si O Si O O O O O O O Si Si O O O O Si O O O O O O Si O O Si O Hf O O O O Hf Hf O O Hf O O Hf O O Hf O Hf O O O O O Hf O Hf O O O O O O O Hf O O O Hf Hf Hf O O Hf O Hf Hf O O O Hf Hf Hf O O O O O O Hf Hf Hf O O Hf O O O O O O Hf Ac Ac O O Pb O O O Ac Ac O O Pb O Ac O Ac O O", "tags": "0001011101010110011000000001011011100000001011011100110001011111101111011222212112112211212122221211222212212112211212122211112221121112111112121111111111111111111", "positions_angstrom": [[1.98, 3.914, 7.999], [7.871, 2.614, 8.117], [5.545, 5.747, 6.621], [4.826, 7.968, 10.376], [4.013, 0.08, 6.041], [1.986, 2.325, 11.81], [3.695, 5.37, 10.162], [2.258, 5.401, 10.842], [9.98, 6.447, 5.239], [9.283, 3.153, 14.514], [4.756, 4.007, 8.389], [5.855, 2.152, 13.466], [0.583, 4.335, 8.729], [7.091, 9.267, 10.066], [3.464, 8.251, 11.2], [0.914, 9.46, 8.979], [7.845, 2.907, 6.502], [2.137, 3.968, 11.649], [2.014, 0.058, 9.576], [8.814, 4.104, 5.981], [8.344, 1.584, 5.667], [6.611, 7.559, 8.298], [1.002, 4.284, 5.586], [5.262, 9.753, 6.657], [1.362, 9.98, 6.465], [8.335, 0.04, 6.189], [10.143, 5.045, 6.08], [8.394, 4.067, 15.499], [5.351, 8.254, 6.034], [6.926, 6.014, 13.622], [0.809, 2.038, 12.847], [2.798, 0.661, 8.293], [8.465, 6.616, 10.868], [6.156, 1.887, 15.072], [3.423, 1.893, 12.496], [9.176, 7.733, 5.878], [5.084, 4.227, 6.819], [10.095, 8.07, 7.174], [2.203, 3.553, 6.411], [0.196, 9.522, 7.53], [6.27, 3.27, 6.251], [4.989, 9.603, 8.244], [4.656, 2.95, 12.641], [9.394, 0.018, 7.444], [8.738, 1.395, 10.454], [4.986, 4.457, 9.905], [2.123, 1.965, 6.106], [3.931, 5.561, 14.453], [7.048, 0.559, 15.254], [6.308, 5.353, 9.966], [6.756, 10.362, 6.528], [8.835, 9.25, 5.26], [3.637, 8.718, 12.744], [6.961, 3.191, 15.681], [10.26, 2.956, 8.902], [2.582, 0.539, 6.693], [6.294, 7.138, 6.751], [2.809, 9.559, 10.541], [7.734, 7.048, 6.07], [5.37, 6.359, 14.084], [8.454, 3.956, 10.41], [7.643, 5.254, 10.873], [7.075, 4.964, 12.412], [2.344, 6.991, 11.367], [1.705, 1.385, 10.499], [10.331, 5.324, 7.682], [5.075, 3.342, 11.115], [0.917, 5.317, 9.965], [8.772, 2.633, 9.48], [4.18, 4.177, 13.593], [3.7, 4.014, 6.003], [5.872, 8.642, 9.259], [6.848, 10.949, 18.95], [1.754, 8.192, 23.032], [5.252, 1.508, 24.56], [0.004, 1.822, 22.734], [5.251, 4.316, 24.498], [1.753, 8.302, 20.913], [8.755, 2.941, 23.027], [7.24, 9.944, 17.15], [9.926, 9.22, 12.166], [1.752, 1.509, 24.555], [3.661, 4.351, 20.449], [4.815, 1.782, 15.963], [5.256, 9.569, 24.506], [5.255, 8.193, 23.037], [0.636, 5.575, 19.018], [8.676, 8.758, 16.518], [3.505, 10.857, 24.132], [1.534, 10.814, 20.457], [0.006, 10.859, 24.13], [8.941, 0.772, 17.391], [3.504, 1.823, 22.74], [8.755, 6.756, 24.557], [5.25, 6.755, 24.56], [7.008, 9.601, 22.555], [1.85, 1.79, 19.126], [0.004, 7.075, 22.738], [8.209, 8.518, 11.543], [5.261, 8.698, 20.822], [1.753, 6.755, 24.553], [3.504, 7.076, 22.737], [1.75, 4.316, 24.493], [7.004, 7.076, 22.745], [7.152, 3.194, 18.846], [3.498, 4.345, 22.543], [0.002, 5.605, 24.122], [6.987, 8.372, 18.796], [0.004, 9.596, 22.552], [-0.041, 2.692, 19.069], [10.404, 4.301, 20.342], [3.5, 5.606, 24.124], [5.253, 2.941, 23.031], [8.666, 3.077, 20.914], [5.359, 5.839, 20.896], [7.005, 10.859, 24.136], [5.222, 3.231, 20.843], [1.753, 2.94, 23.024], [8.558, 1.822, 19.082], [1.757, 9.567, 24.501], [8.753, 4.317, 24.496], [-0.001, 4.347, 22.539], [0.026, 9.388, 20.42], [5.288, 7.088, 19.353], [-0.054, 9.912, 16.724], [3.632, 11.01, 19.039], [7.002, 4.35, 22.545], [7.004, 1.826, 22.746], [8.756, 9.568, 24.509], [3.615, 8.281, 18.746], [3.848, 5.669, 18.891], [7.002, 5.606, 24.129], [7.03, 4.509, 20.401], [3.298, 9.528, 20.345], [8.775, 8.332, 20.901], [8.759, 1.51, 24.557], [7.238, 9.585, 20.408], [1.8, 3.37, 20.882], [8.748, 5.523, 20.26], [1.295, 0.806, 17.477], [8.98, 10.792, 20.358], [3.513, 9.599, 22.55], [1.154, 8.399, 16.012], [8.755, 8.195, 23.038], [1.252, 8.467, 13.594], [8.942, 1.144, 12.784], [0.138, 10.731, 14.863], [5.574, 9.124, 16.459], [0.856, 2.379, 15.093], [9.096, 4.537, 16.841], [3.227, 3.188, 18.773], [7.278, 9.962, 12.612], [5.69, 9.097, 13.989], [2.149, 6.643, 17.44], [0.073, 8.751, 18.546], [7.432, 7.484, 13.213], [3.599, 10.285, 16.902], [6.565, 5.708, 18.597], [8.852, 6.67, 18.085], [7.786, 5.469, 14.869], [5.188, 3.796, 17.466], [2.603, 6.398, 14.179], [3.931, 5.285, 16.049]]}, "run_times": ["melt and quench of 2 cells with the learned potential PET-MAD, 64 runs (163 atoms): 2,033 to 6,212 s each on 4 vCPUs (AMD EPYC, Intel Xeon).", "r²SCAN relaxation, 128 runs (163 atoms): 341 to 1,994 s each on 16 vCPUs (AMD EPYC, Intel Xeon).", "HSE06 single point, 4 runs (163 atoms): 802 to 1,280 s each on 16 vCPUs (AMD EPYC, Intel Xeon)."]}